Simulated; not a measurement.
{"material": "amorphous Si₁₀Se₉₀", "family": "infrared chalcogenide glasses", "design": {"base": "Se", "second": "Si", "second_percent": 10, "third": null, "third_percent": 0, "fourth": null, "fourth_percent": 0}, "nominal_atomic_percent": {"Se": 90.0, "Si": 10.0}, "method": "One cell of this glass, which learned potentials quenched from the melt and DFT then relaxed. One cell's values scatter about the glass's. The melts were cooled under a load, which was chosen to bring six trial glasses near their measured densities. So fast a quench leaves more disorder than a real glass has, and the composition may really crystallise or unmix. VASP then calculated the cells in r²SCAN+rVV10 at one k-point, without spin. A cell counts as relaxed if no force is over 0.15 eV/Å. A learned potential proposes how the ions follow a strain or a field, and directions in which it slides are pinned. That can leave one cell's modulus a fifth too high. The moduli are Voigt's averages, an upper bound. Neighbours are counted within 0.4 Å of the sum of their covalent radii but not across four-membered rings, and their means are over the atoms. The mean bond length averages each kind of bond's median. The formation energy is from the elements' crystals and molecules, whose runs had their own cutoff and k-meshes, with no correction. The electrons' responses are plain r²SCAN's. The spectrum is of independent electrons on a finer mesh, with the empty bands raised by HSE06's shift. Tauc's line is fitted where α is 100,000 to 400,000 per cm. The index is at 1550 nm, from that spectrum alone. The index leaves out the defects' absorption, below the Tauc gap or under 0.25 eV in r²SCAN. A nearly gapless cell's index can be a fifth from the others'.", "check_against_measurements": {"summary": "Against measurements on chalcogenide films and glasses, this method's mean error, and its root-mean-square error in a change, were: density 3% low and 4% (32 cases, and 1 with no value); Young's modulus 14% low and 20% (32 cases); index 7% high and 11% (18 cases); dielectric constant κ 4% high and 24% (8 cases, and 2 with no value); Tauc gap 22% low and 29% (27 cases). Over amorphous materials of all sorts, they were 1% high and 2% for 50 bond lengths, and 1% high and 13% for 53 coordination numbers. Between like materials the Tauc gap did no better than predicting no change. There were too few cases to judge dielectric constant κ. No formation energy or thermal conductivity was compared.", "properties": {"density": {"bar": "met", "least_change_taken_as_resolved": "10%"}, "Young's modulus": {"bar": "missed, with an error in a change of 20%, against a bar of 13% and 44% for predicting no change", "least_change_taken_as_resolved": "22%"}, "refractive index": {"bar": "missed, with an error in a change of 11%, against a bar of 3.5% and 22% for predicting no change", "least_change_taken_as_resolved": "13%"}, "mean bond length": {"bar": "missed, with an error in a change of 2.7% among films, against a bar of 2% and 22% for predicting no change", "least_change_taken_as_resolved": "4%"}, "mean coordination number": {"bar": "missed, with an error in a change of 13% (15% among films), against a bar of 10% and 69% for predicting no change", "least_change_taken_as_resolved": "17%"}}, "failed": {"Tauc gap, between like materials": "an error in a change of 29%, against a bar of 9% and 24% for predicting no change"}}, "atoms_in_the_cell": {"Se": 90, "Si": 10}, "density_g_per_cm3": 4.007, "youngs_modulus_gpa": 11.531, "mean_coordination": 2.2, "mean_bond_length_angstrom": 2.339, "formation_energy_ev_per_atom": -0.061, "static_dielectric_constant": 7.311, "refractive_index": 2.5, "bulk_modulus_gpa": 10.457, "shear_modulus_gpa": 4.38, "electronic_dielectric_constant": 6.244, "hse06_gap_between_levels_at_gamma_ev": 1.887, "failures": [], "structure_from_the_learned_potential": {"cubic_cell_side_angstrom": 14.542, "positions_angstrom": {"Se": [[11.466, 2.888, 7.256], [12.619, 9.711, 3.893], [2.825, 14.453, 10.683], [10.623, 11.896, 7.58], [1.905, 2.089, 3.026], [7.391, 13.449, 7.213], [6.234, 0.652, 11.972], [5.569, 13.555, 8.588], [4.471, 13.621, 12.126], [11.478, 12.257, 5.445], [9.96, 0.892, 4.286], [2.896, 11.011, 13.308], [2.921, 10.778, 9.295], [7.883, 6.923, 12.85], [0.848, 8.342, 0.454], [4.747, 5.475, 10.829], [6.513, 6.054, 3.242], [2.942, 4.067, 5.884], [11.918, 1.971, 10.932], [10.061, 2.651, 0.643], [12.352, 7.353, 3.343], [12.379, 0.804, 13.972], [0.761, 11.396, 12.333], [13.799, 9.724, 9.427], [7.305, 4.679, 12.981], [6.713, 1.227, 14.134], [8.665, 7.145, 0.604], [7.841, 1.617, 4.797], [12.726, 14.212, 8.404], [9.106, 13.086, 13.162], [4.228, 4.435, 8.85], [6.433, 9.663, 2.333], [8.008, 13.91, 0.502], [0.851, 13.752, 1.11], [5.042, 4.937, 1.761], [0.847, 6.413, 8.133], [0.554, 4.919, 0.571], [14.046, 4.26, 5.157], [3.539, 11.866, 3.238], [7.115, 2.35, 2.629], [9.914, 9.082, 0.463], [12.117, 12.564, 11.552], [0.306, 10.302, 3.561], [4.638, 0.182, 5.303], [3.51, 7.807, 4.363], [6.349, 8.628, 5.98], [1.007, 0.779, 11.872], [8.719, 4.71, 5.648], [9.844, 8.674, 9.181], [8.661, 3.615, 11.393], [12.234, 8.633, 12.134], [7.931, 4.304, 9.254], [8.561, 4.019, 1.997], [6.209, 7.176, 10.132], [11.394, 4.373, 14.464], [4.118, 9.206, 6.251], [9.751, 13.079, 4.097], [0.731, 10.589, 1.303], [6.146, 2.949, 8.567], [8.985, 9.939, 11.061], [3.981, 0.521, 7.47], [7.419, 10.073, 4.434], [0.296, 2.865, 8.759], [8.765, 0.646, 8.009], [9.535, 6.92, 5.923], [1.089, 13.58, 4.96], [9.167, 14.184, 10.128], [6.418, 4.984, 5.377], [2.006, 3.188, 14.366], [1.697, 3.015, 12.059], [1.263, 7.324, 4.641], [3.419, 6.536, 1.354], [10.068, 7.657, 3.745], [9.217, 9.994, 7.395], [1.905, 7.95, 11.452], [12.887, 0.652, 3.128], [13.723, 5.285, 11.315], [0.598, 0.942, 6.319], [6.908, 10.647, 10.355], [11.729, 5.017, 8.283], [0.017, 10.666, 7.357], [4.486, 12.324, 5.296], [1.37, 12.298, 8.336], [13.17, 4.1, 1.536], [5.424, 11.712, 1.826], [5.204, 9.164, 11.091], [11.684, 6.527, 11.285], [4.507, 7.878, 14.182], [11.952, 12.165, 0.839], [12.112, 8.407, 14.483]], "Si": [[11.434, 14.361, 10.286], [13.915, 4.937, 9.056], [1.225, 9.958, 10.601], [2.531, 8.767, 13.492], [1.245, 2.78, 5.073], [1.182, 5.524, 6.038], [0.591, 0.237, 3.115], [12.765, 1.897, 8.826], [11.342, 13.353, 13.55], [13.123, 14.089, 1.17]]}}, "structure_relaxed_by_dft": {"cubic_cell_side_angstrom": 14.521, "positions_angstrom": {"Se": [[11.269, 2.771, 6.901], [13.584, 10.082, 4.36], [3.17, 14.21, 10.841], [10.003, 11.322, 7.382], [2.101, 2.436, 2.886], [6.966, 13.014, 7.159], [6.091, 1.123, 12.548], [5.017, 12.688, 8.299], [4.687, 13.665, 12.513], [10.536, 11.118, 5.127], [10.178, 0.165, 4.432], [3.072, 10.649, 13.101], [2.524, 10.065, 8.928], [7.861, 6.953, 12.872], [0.951, 8.269, 0.678], [4.625, 5.222, 11.071], [6.74, 6.697, 3.228], [3.084, 4.15, 5.98], [11.102, 1.572, 10.482], [10.371, 2.844, 0.843], [13.374, 7.673, 4.31], [12.449, 1.146, 13.59], [0.908, 11.211, 12.281], [13.365, 9.735, 9.756], [7.387, 4.675, 13.235], [6.477, 1.545, 0.23], [8.672, 7.315, 0.614], [8.453, 1.464, 5.278], [12.328, 13.801, 8.117], [8.934, 13.851, 13.277], [4.121, 4.122, 9.112], [6.02, 10.039, 1.599], [8.475, 0.229, 0.905], [0.914, 14.093, 0.811], [5.814, 5.022, 1.771], [0.707, 6.006, 8.574], [0.622, 5.204, 14.359], [14.221, 4.475, 5.216], [3.856, 13.027, 2.452], [7.49, 2.404, 3.329], [9.96, 9.236, 0.419], [11.956, 12.471, 11.695], [1.133, 10.586, 3.394], [4.64, 0.754, 5.672], [3.566, 7.628, 4.318], [6.426, 9.927, 5.365], [1.15, 0.406, 11.812], [8.893, 5.636, 5.993], [9.485, 8.612, 9.817], [8.627, 3.513, 11.633], [12.304, 8.289, 12.266], [7.778, 3.94, 9.445], [8.991, 3.979, 2.515], [6.16, 6.819, 10.215], [11.576, 4.814, 0.444], [4.256, 9.88, 4.689], [9.135, 12.597, 3.927], [0.63, 10.585, 1.137], [5.949, 2.544, 9.019], [8.504, 9.923, 11.699], [3.442, 14.381, 7.444], [7.662, 9.885, 3.21], [14.384, 2.414, 8.768], [8.18, 0.109, 8.388], [9.901, 7.714, 5.527], [1.244, 13.757, 4.565], [8.969, 13.092, 10.025], [6.627, 6.08, 5.481], [2.215, 3.536, 13.77], [1.428, 2.735, 11.705], [1.797, 7.739, 5.93], [3.711, 5.852, 1.264], [11.187, 7.399, 3.538], [8.486, 9.533, 7.998], [1.638, 7.643, 11.508], [13.047, 1.174, 2.872], [13.251, 4.706, 11.408], [0.625, 1.033, 6.017], [6.485, 10.508, 10.785], [11.482, 4.757, 8.181], [13.834, 10.009, 7.408], [5.3, 13.492, 4.341], [1.105, 11.481, 7.651], [13.661, 4.765, 1.594], [5.663, 12.345, 1.157], [4.933, 8.738, 11.076], [11.426, 6.24, 11.502], [4.407, 7.307, 13.943], [11.864, 12.679, 0.853], [12.14, 8.417, 0.09]], "Si": [[11.11, 13.848, 10.07], [13.573, 4.515, 9.14], [0.983, 9.649, 10.588], [2.481, 8.464, 13.491], [1.411, 2.954, 4.98], [1.324, 5.565, 6.408], [0.73, 0.597, 2.825], [12.275, 1.529, 8.523], [11.207, 13.728, 13.463], [13.185, 0.023, 0.919]]}}, "run_times": ["melt and quench on a learned NEP in LAMMPS, and an anneal on PET-MAD-S 1.6, 6 runs (100 atoms): 737 to 1,144 s each on 4 vCPUs (AMD EPYC, Intel Xeon).", "r²SCAN+rVV10 relaxation in VASP, 6 runs (100 atoms): 300 to 2,582 s each on 16 vCPUs (AMD EPYC, Intel Xeon).", "r²SCAN response to a field in VASP, 4 runs (100 atoms): 976 to 1,307 s each on 16 vCPUs (Intel Xeon).", "r²SCAN+rVV10 force constants in VASP, 4 runs (100 atoms): 423 to 689 s each on 16 vCPUs (AMD EPYC, Intel Xeon).", "r²SCAN+rVV10 elastic constants in VASP, with no result: 985 s on 16 vCPUs (Intel Xeon).", "HSE06 levels in VASP, 4 runs (100 atoms): 182 to 258 s each on 16 vCPUs (AMD EPYC).", "r²SCAN optical spectrum in VASP, 4 runs (100 atoms): 387 to 825 s each on 16 vCPUs (AMD EPYC, Intel Xeon).", "r²SCAN+rVV10 elastic constants in VASP, 5 runs (100 atoms): 730 to 1,579 s each on 16 vCPUs (AMD EPYC, Intel Xeon)."]}